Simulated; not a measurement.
{"formula": "LuNiC2", "space_group": "Amm2", "property": "relaxed structure and ground state", "method": {"name": "r²SCAN+D3", "program": "dft", "in_general": "The crystal is relaxed with density functional theory in a plane-wave PAW code, using r²SCAN+D3, with spin. That is r²SCAN, a meta-GGA functional, with the D3(BJ) correction for dispersion forces. DFT starts from a learned potential's guess (PET-MAD or PET-OMat) where that lies near the starting structure, and from the starting structure too where the guess goes far. A few collinear magnetic orders are tried wherever a moment survives, and the relaxation keeps the starting symmetry unless such an order lowers it. All this is at 0 K, for perfectly ordered crystals, without zero-point energy, spin–orbit coupling or a Hubbard U. D3 adds an attraction between pairs of atoms, whose strength goes by their elements and their numbers of neighbours. It is used with Becke–Johnson damping and without its three-body term. D4 has one, but its pair terms differ too, since they depend on charges and have other fitted numbers. In the binding between layers, chains or molecules, that difference outweighed the triples in about half of 38 crystals that we compared. For some elements the pairs' strength can change abruptly with the number of neighbours, which put steps of up to 75 meV per atom in the energies of their measured crystals as we scaled the cells. Such steps turned up with Cr, Mn, Fe, Co, Ni, Ge, Mo, Tc, Ru, Pd, In, Sn, W, Re, Tl and Pb, though seldom with some of them."}, "notes": ["The dispersion term of r²SCAN+D3 can change abruptly with an atom's number of neighbours. As we scaled measured crystals' cells, this put steps of up to 15 meV per atom in the energies of some with Ni. We didn't check this crystal or its elements' references for such a step. One could make its cell and energy wrong."], "values": {"volume_Å3_per_atom": 11.27, "density_g_per_cm3": 9.49, "formation_energy_eV_per_atom": -0.427, "band_gap_eV": 0.0, "magnetic_order": "none"}, "structure": {"cell": {"a": 3.437, "b": 4.445, "c": 5.904}, "sites": [["Lu", "2a", 0, 0, 0], ["Ni", "2b", 0.5, 0, 0.391], ["C", "4e", 0.5, 0.1543, 0.7002]], "relaxed_in": "r²SCAN+D3", "starting_structure": "a calculated one from the Materials Project", "before_relaxation": {"space_group": "Amm2", "cell": {"a": 3.448, "b": 4.457, "c": 5.914}, "sites": [["Lu", "2a", 0, 0, 0], ["Ni", "2b", 0.5, 0, 0.3907], ["C", "4e", 0.5, 0.1541, 0.7007]]}}, "notes_on_the_results": {"notes": ["Relaxed LuNiC₂: space group Amm2, 4 atoms in the primitive cell, 11.27 Å³ per atom, 9.49 g/cm³", "Neighbours: Lu has 8 C (4 at 2.56 and 4 at 2.59 Å) and 6 Ni at 2.88 Å. Ni has 4 C (2 at 1.91 and 2 at 1.95 Å) and 6 Lu at 2.88 Å. C has 1 C at 1.37 Å, 2 Ni at 1.91 and 1.95 Å and 4 Lu (2 at 2.56 and 2 at 2.59 Å). The shortest Lu–Lu distance is 3.44 Å and Ni–Ni 3.44 Å.", "Formation energy: −0.427 eV per atom, from hcp Lu (space group P6_3/mmc, ferromagnetic in r²SCAN+D3, unlike the real metal; the moments lower it by about 25 meV per atom), ferromagnetic fcc Ni (space group Fm-3m) and graphite (space group P6_3/mmc).", "Magnetism: no moments. No lower state came from starting with parallel spins.", "Band gap (r²SCAN+D3): none, so it is a metal. The density of states at the Fermi level, averaged over about 0.1 eV, is 0.22 per eV per atom."]}, "run_times": {"this_calculation": ["r²SCAN+D3 single point, 4 runs (4 atoms): from 5 s (640 k-points, light settings) to 10 s (640 k-points, spin-polarised, light settings) on 4 vCPUs, summing to 31 s.", "r²SCAN+D3 relaxation (4 atoms, 900 k-points, 6 steps): 18 s on 4 vCPUs (Intel Xeon).", "r²SCAN+D3 relaxation (4 atoms, 4,500 k-points, 5 steps): 20 s on 16 vCPUs (AMD EPYC).", "r²SCAN+D3 single point with band energies (4 atoms, 972 k-points, bands at 726 k-points): 25 s on 4 vCPUs (Intel Xeon).", "s-dftd3, D3 dispersion energies at several volumes (4 atoms): 2 s on 4 vCPUs (AMD EPYC).", "Together these used 10 vCPU-minutes."]}}